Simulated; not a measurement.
{"formula": "Rb2PbTh2Te6", "space_group": "C2/m", "property": "lattice thermal conductivity", "of": {"temperature_K": 600}, "method": {"name": "the phonons' Boltzmann equation with three-phonon, four-phonon and isotope scattering, and wave-like tunnelling between branches, on forces from r²SCAN+rVV10", "program": "The DFT code, phono3py 4.13 and FourPhonon 1.3, with our own scripts for the force constants", "known_error": "In our tests near 300 K, some in PBEsol, crystals that were too anharmonic for this method or had imaginary modes came out at 0.3 to 4 times the measured value."}, "notes": ["The crystal is taken as perfectly ordered, and any mixing of its elements on one kind of site, as in a solid solution, would usually lower the conductivity, and greatly if their masses differ widely.", "An element's sites are numbered in the order in which the structure lists them.", "Wavevectors q are in the reciprocal axes of the conventional cell.", "The vibrations are calculated without spin–orbit coupling, which can shift them with such heavy atoms.", "The remaining notes are on the crystal's structure and ground state.", "The gap in r²SCAN+rVV10 is typically 20 to 30% too narrow, by our tests.", "With spin–orbit coupling a gap in r²SCAN+rVV10 is usually too narrow, so it needn't be nearer the real one than the gap without."], "caution": "Some of these results are doubtful; see the notes after them.", "values": {"conductivity_W_per_m_K": null}, "structure": {"cell": {"a": 7.936, "b": 13.784, "c": 8.891, "beta": 106.56}, "sites": [["Rb", "4g", 0, 0.1609, 0], ["Pb", "2c", 0, 0, 0.5], ["Th", "4h", 0, 0.3333, 0.5], ["Te", "4i", 0.2829, 0, 0.2924], ["Te", "8j", 0.2394, 0.1726, 0.7065]], "relaxed_in": "r²SCAN+rVV10", "starting_structure": "a calculated one from the Alexandria database"}, "ground_state": {"method": "r²SCAN+rVV10", "program": "dft", "energy_above_hull_meV_per_atom": 5, "magnetic_order": "none"}, "notes_on_the_results": {"notes": ["The conductivity isn't settled, since in displacements as large as thermal motion's at 600 K the cubic forces are 31.8% of the harmonic ones, and we trust force constants of the lattice at rest only up to 30%. Its phonons' widths are on average 6.4% of their frequencies. The fitted force constants give no imaginary phonon.", "The solution itself came to 0.50 W/(m K), as a mean over directions. That and the figures below may be far off, and count as no values. In our tests, crystals that were too anharmonic mostly came out at 0.4 to 0.9 times their measured conductivities, but CuI at 4 times. The force constants were fitted to the forces in 128 randomly displaced supercells, with Born charges found by perturbation theory with r²SCAN.", "By direction, the solution came to 0.64 W/(m K) along a, 0.54 along b and 0.34 along c, and its principal values are 0.30, 0.54 and 0.65. The lowest lies 3° from the normal to a and b.", "The heat capacity is 0.97 MJ/(m³ K). In displacements as large as classical thermal motion's, the cubic forces are 32% of the harmonic ones. The strongest bonds set that figure, which says little of a loosely held atom. Over all the modes, most of which carry little heat, the phonons' widths are on average 6.4% of their frequencies, and would be 3.9% without four-phonon scattering. Four-phonon collisions make 16% of the scattering of those that carry the heat.", "Half of the heat is carried by phonons below 23 cm⁻¹, and nine tenths below 53, in a spectrum that reaches 157. Half is carried by free paths of over 9.5 nm, in modes that hold 1.3% of the heat capacity. Half is carried by phonons that are faster than 1.3 km/s, and half by those that live longer than 6.6 ps. These medians follow whichever modes still carry the heat, so more scattering can raise them. Those figures are of the mean over directions. In the worst one, half of the heat is carried by modes that hold 0.71% of the heat capacity, and the carriers' velocities have a median component that way of 0.71 km/s, and their lifetimes a median of 7.3 ps. In the best, those are 0.79%, 1.1 km/s and 7.2 ps.", "By frequency, in steps of 10 cm⁻¹ from zero, the shares of the heat are 13, 29, 26, 12, 9, 3, 2 and 2%, with 4% above 80. By branch, counted from the lowest at each wavevector, the first 6 carry 24, 25, 25, 4, 4 and 3%, and the other 27 together 16%.", "These are the 8 modes with the largest shares of the heat on this mesh of 810 wavevectors, each with its number of equivalent wavevectors, its frequency, speed and lifetime, and their joint share: branch 3 at q = (1/9, 0, 0), ×2, 13 cm⁻¹, 2.8 km/s, 40 ps, 3.4%; branch 1 at q = (1/9, 0, −1/9), ×2, 7 cm⁻¹, 1.4 km/s, 140 ps, 2.9%; branch 3 at q = (0, 1/5, 0), ×2, 14 cm⁻¹, 2.8 km/s, 29 ps, 2.6%; branch 3 at q = (0, 0, 1/9), ×2, 10 cm⁻¹, 2.2 km/s, 38 ps, 1.7%; branch 2 at q = (0, 1/5, 1/9), ×4, 10 cm⁻¹, 1.9 km/s, 23 ps, 1.5%; branch 3 at q = (1/9, 1/5, 0), ×4, 20 cm⁻¹, 2.8 km/s, 9.9 ps, 1.5%; branch 2 at q = (1/9, 1/5, 0), ×4, 11 cm⁻¹, 2.0 km/s, 18 ps, 1.3%; branch 3 at q = (0, 1/5, 1/9), ×4, 17 cm⁻¹, 2.7 km/s, 9.6 ps, 1.2%. The modes nearest Γ also stand for the longer waves that the mesh misses, so their shares, and those of the lowest frequencies, depend on the mesh. The four-phonon rates are sampled at random, so the lifetime and share of a mode that is scattered mostly that way can be far off.", "It would be 17% higher without four-phonon scattering, the same with one isotope of each element, and the same by relaxation times. Tunnelling between modes gives 24% of it, or 0.12 W/(m K), which is left out of the shares of the heat above. Our own correction for the longest sound waves, which phono3py's mesh samples poorly, gives 9% of the conductivity. In grains of 100 nm, whose walls scatter every phonon, it is 0.43 W/(m K), or 86% as much. That includes 0.12 W/(m K) of tunnelling, which was calculated again with the walls' scattering added to the modes' widths. Of the heat in those grains, tunnelling aside, half is carried below 26 cm⁻¹ and nine tenths below 60, and the lowest three branches carry 69%. With tunnelling, the conductivity within such a grain is 0.54 W/(m K) along a, 0.48 along b and 0.30 along c. Tunnelling isn't calculated again for the mean values without four-phonon scattering and with one isotope of each element, but is held at 0.12 W/(m K).", "By the fitted force constants, the lowest optical mode at Γ is 36 cm⁻¹, with 43% of its kinetic energy on Pb, 38% on Te (19% on Te1 and 19% on Te2) and 14% on Th; and the lowest mode of the waves that double the cell, at q = (0, 0, 1/2), is 19 cm⁻¹, moving the atoms mostly along b, with 47% of its kinetic energy on Te (31% on Te2 and 16% on Te1), 38% on Th and 14% on Pb. Under 40 cm⁻¹ the fit can be off by tens of cm⁻¹, and can hide a weak instability. A mode can be low because its atoms are heavy, so these shares needn't show which atom is held most loosely.", "At 600 K its phonons are strongly damped. Heat then also shifts their frequencies, which is left out, and can change the value by a third or more.", "A separate calculation of its harmonic spectrum, by frozen waves, found no imaginary mode at its own wavevectors."]}, "run_times": {"this_property": ["Drawing of randomly displaced supercells: 1 s on 4 vCPUs (AMD EPYC).", "r²SCAN+rVV10 single point, 132 runs: from 6 s (33 atoms, 4 k-points) to 59 s (55 atoms, 2×2×2 k-mesh) on 16 vCPUs, summing to 39 min.", "r²SCAN DFPT permittivity and Born charges with their ground state (11 atoms, 40 k-points, further k-points of its own for the field's response): 60 s on 16 vCPUs (Intel Xeon).", "phono3py and FourPhonon, phonon Boltzmann transport with three-phonon scattering and randomly sampled four-phonon processes, after a fit of force constants to given forces (11 atoms, 810 three-phonon q-points): 5.7 min on 16 vCPUs (AMD EPYC).", "Together these used 12 vCPU-hours."]}}